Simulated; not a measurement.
{"formula": "KSmSe2", "space_group": "R-3m", "property": "large polarons", "method": {"name": "r²SCAN+rVV10, by Fröhlich's model and Feynman's solution of it, from the band masses, the Born charges and the vibrations at Γ, with the response to a field in r²SCAN", "program": "our DFT code", "known_error": "In our tests on six simple semiconductors and halides, the electrons' coupling lay within 20% of the value that follows from measurements in five (listed by Devreese, arXiv:cond-mat/0004497) and was half of it in CuCl (whose measured phonon we took from memory), and holes, edges of d or f bands and compounds of Pb, Bi or Po weren't tested; none of those tests used our PAW files with 4f in the core."}, "notes": ["Spin–orbit coupling is left out. Where an edge is made of the levels of Se, other than s levels, it can change that carrier's mass severalfold, and the other values change with the mass.", "With 4f held in the core, the band edges are those of the other electrons, and the real crystal may have a 4f level between them.", "Masses are in electron masses, at the polar phonons' energy from each band edge, and α is the Fröhlich coupling. The model leaves out short-range forces, which can trap a carrier whatever its α.", "Here k is in the reciprocal vectors of the cell that is given.", "The remaining notes are on the crystal's structure and ground state.", "Sm is calculated as trivalent, with its 4f electrons held in the core, so their moment and levels are left out. Its PAW file is pslibrary's, regenerated with an added f projector that was set by agreement with VASP.", "Sm's empty 4f level may really lie below the conduction band, and narrow the gap.", "The gap in r²SCAN+rVV10 is usually too narrow, unless a real 4f level lies inside it."], "values": {"electron_frohlich_coupling": 1.96, "electron_polaron_binding_meV": 50, "electron_polaron_mass_m_e": 0.78, "hole_frohlich_coupling": 2.12, "hole_polaron_binding_meV": 54, "hole_polaron_mass_m_e": 1.0, "mean_longitudinal_polar_phonon_meV": 25}, "structure": {"cell": {"a": 4.254, "c": 22.691}, "sites": [["K", "3a", 0, 0, 0], ["Sm", "3b", 0, 0, 0.5], ["Se", "6c", 0, 0, 0.2373]], "relaxed_in": "r²SCAN+rVV10", "starting_structure": "a calculated one from the Materials Project"}, "ground_state": {"method": "r²SCAN+rVV10", "program": "our DFT code", "energy_above_hull_meV_per_atom": 0, "magnetic_order_without_4f_moments": "none"}, "notes_on_the_results": {"notes": ["ε∞ is 5.11 and ε₀ is 12.0, and 1/ε∞ − 1/ε₀, as a mean over directions, is 0.111. The longitudinal polar modes that screen most lie at about 26 meV.", "Electrons, at the zone-boundary point k = (0, 0.5, 1): the conductivity mass is 0.50, and α uses ⟨√m⟩² = 0.57. Summed over the polar modes, α is 1.96, and with a mean phonon of 25 meV the length √(ħ/2mω) is 16.4 Å. The polaron is bound by 50.0 meV, and its mass is 0.78. With the band's anisotropy, the coupling is taken to add to the polaron's mass as α = 2.26 would in a round band. By direction and band, the masses run from about 0.30 to 1.7 or more, so one mass stands for them only roughly.", "Holes, at Γ: the conductivity mass is 0.63, and α uses ⟨√m⟩² = 0.67, over 2 bands. Summed over the polar modes, α is 2.12, and with a mean phonon of 25 meV the length √(ħ/2mω) is 15.1 Å. The polaron is bound by 54.3 meV, and its mass is 1.0. With the band's anisotropy, the coupling is taken to add to the polaron's mass as α = 2.43 would in a round band. The bands' mixing, which is left out, would make the polaron heavier. By direction and band, the masses run from about 0.22 to 2.4 or more, so one mass stands for them only roughly."]}, "run_times": {"this_property": ["Our DFT code, r²SCAN+rVV10 finite-difference Γ-point phonons with their ground state (4 atoms, 196 k-points): 72 s on 16 vCPUs (AMD EPYC).", "Our DFT code, r²SCAN DFPT permittivity and Born charges with their ground state (4 atoms, 196 k-points, 256-point k-mesh for the field's response in a reduced basis, 672-point k-mesh for the sum of the electric susceptibility): 3.0 min on 4 vCPUs (AMD EPYC).", "Our DFT code, r²SCAN+rVV10 single point with band energies, 2 runs (4 atoms, 81 k-points): 8 s (bands at 56 k-points) and 10 s (bands at 98 k-points) on 4 vCPUs (AMD EPYC).", "Together these used 32 vCPU-minutes."]}}